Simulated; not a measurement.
{"formula": "Nb6RhIr", "space_group": "Pm-3", "property": "relaxed structure and formation energy", "method": {"name": "r²SCAN", "program": "dft", "known_error": "On alloys and other crystals with few anions or none in our tests, it missed measured formation enthalpies by 0.05 eV per atom and volumes by 1.5% on average. Its competing phases and elements may have used any of our builds. Put on one zero, their energies agreed within 0.13 meV per atom in nine of ten, but about one magnetic run in fifty ended in another state."}, "notes": ["A learned potential took the relaxation's first steps, and DFT finished it. No distortion of lower symmetry was looked for, except any that an order of spins or orbitals brings, so the crystal may be unstable against one.", "The values with spin–orbit coupling rest on a further run, with no atom moved. All the others leave it out.", "The hull is built from a list of measured and predicted phases of these elements, in the same method. Most of those were relaxed by a learned potential and then loosely by DFT, which in a few left the potential's cell as it was.", "In our tests the cohesive energies of 22 transition metals missed by 0.4 eV per atom on average, and a compound carries its elements' errors in proportion.", "The states at the Fermi level are averaged over about 0.1 eV.", "The formation energy is relative to bcc Nb, fcc Rh and fcc Ir.", "Our list of phases has no other structure of this formula, so none was compared."], "values": {"formation_energy_eV_per_atom": -0.401, "energy_above_hull_meV_per_atom": 0, "cohesive_energy_eV_per_atom": 6.8, "band_gap_eV": 0.0, "states_at_fermi_level_per_eV_per_atom": 0.55, "unenhanced_sommerfeld_coefficient_mJ_per_K2_per_mol_of_atoms": 1.3, "density_g_per_cm3": 10.37, "volume_Å3_per_atom": 17.07, "magnetic_order": "none", "formation_energy_with_spin_orbit_eV_per_atom": -0.407, "band_gap_with_spin_orbit_eV": 0.0, "states_at_fermi_level_with_spin_orbit_per_eV_per_atom": 0.57, "dimensions_of_bonding": 3, "is_polar": false, "nearest_neighbours_Å": {"Nb–Nb": 2.57, "Nb–Ir": 2.88, "Nb–Rh": 2.88}, "neighbours": {"Nb": "10 Nb (1 at 2.57, 1 at 2.58 and 8 at 3.15 Å), 2 Ir at 2.88 Å and 2 Rh at 2.88 Å", "Rh": "12 Nb at 2.88 Å [icosahedron]", "Ir": "12 Nb at 2.88 Å [icosahedron]"}, "lowest_mixture_of_other_formulas": [{"formula": "Nb3Ir", "space_group": "Pm-3n", "share_of_atoms": 0.5, "formation_energy_eV_per_atom": -0.487, "structure_is_from": "the Materials Project"}, {"formula": "Nb3Rh", "space_group": "Pm-3n", "share_of_atoms": 0.5, "formation_energy_eV_per_atom": -0.315, "structure_is_from": "the Materials Project"}], "energy_above_that_mixture_meV_per_atom": 0}, "structure": {"cell": {"a": 5.149}, "sites": [["Nb", "6f", 0.2504, 0, 0.5], ["Rh", "1a", 0, 0, 0], ["Ir", "1b", 0.5, 0.5, 0.5]], "relaxed_in": "r²SCAN", "before_relaxation": {"source": "a calculated one from the Open Quantum Materials Database", "space_group": "Pm-3", "cell": {"a": 5.175}, "sites": [["Nb", "6f", 0.2502, 0, 0.5], ["Rh", "1a", 0, 0, 0], ["Ir", "1b", 0.5, 0.5, 0.5]]}}, "notes_on_the_results": {"notes": ["The relaxed crystal is itself among the listed phases, one from OQMD.", "No lower state came from starting with parallel spins."]}, "run_times": {"relaxation_and_ground_state": ["The learned potential PET-MAD, first guess at the structure, which DFT may not use (8 atoms): 11 s on 4 vCPUs (AMD EPYC).", "r²SCAN single point, 5 runs (8 atoms): from 7 s (250 k-points, light settings) to 13 s (686 k-points) on 4 vCPUs (AMD EPYC), summing to 49 s.", "r²SCAN relaxation (8 atoms, 250 k-points, 5 steps): 12 s on 4 vCPUs (AMD EPYC).", "r²SCAN single point with band energies (8 atoms, 432 k-points, bands at 100 k-points): 18 s on 4 vCPUs (AMD EPYC).", "r²SCAN single point with density of states (8 atoms, 128 k-points, 1,024-point k-mesh for the density of states): 13 s on 4 vCPUs (AMD EPYC).", "r²SCAN+SOC single point with density of states (8 atoms, 128 k-points, 1,024-point k-mesh for the density of states): 9 s on 16 vCPUs (AMD EPYC).", "Together these used 9.3 vCPU-minutes."]}}